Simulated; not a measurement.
{"formula": "LaSb5O12", "space_group": "R-3m", "property": "Bader charges", "method": {"name": "r²SCAN, with Bader's analysis of the density", "program": "our DFT code", "known_error": "In our tests on over 100 crystals, our DFT code's and VASP's mean charges of an element differed by 0.01 e in the median, and by about 0.3 e at most, in perchlorates, where our DFT code's match a calculation with all the electrons."}, "notes": ["Sites are numbered by element in the order of the structure's list, and are given only where an element's atoms differ by 0.05 e or more.", "A Bader charge is not an oxidation state: in a salt it's usually smaller, and in an alloy it also counts how the atoms share the space.", "Our own script averages the atoms' charges, and gives any maximum of the density on a bond between two like atoms of a non-metal or metalloid to those atoms.", "The values leave out spin–orbit coupling.", "The remaining notes are on the crystal's structure and ground state.", "The gap in r²SCAN is typically 20 to 30% too narrow, by our tests."], "values": {"mean_charges_e": {"La": 2.26, "Sb": 2.68, "O": -1.31}, "charges_of_unlike_sites_e": {"Sb1": 2.04, "Sb2": 3.11}, "mean_basin_volumes_Å3": {"La": 17.3, "Sb": 14.2, "O": 13.9}}, "structure": {"cell": {"a": 7.307, "c": 16.551}, "sites": [["La", "3a", 0, 0, 0], ["Sb", "6c", 0, 0, 0.3476], ["Sb", "9d", 0.5, 0, 0.5], ["O", "18h", 0.1247, 0.8753, 0.1338], ["O", "18h", 0.1317, 0.8683, 0.7167]], "relaxed_in": "r²SCAN", "starting_structure": "a measured one from the Crystallography Open Database"}, "ground_state": {"method": "r²SCAN", "program": "our DFT code", "energy_above_hull_meV_per_atom": 0, "magnetic_order": "none"}, "run_times": {"this_property": ["Our DFT code, r²SCAN single point with Bader charges (18 atoms, 175 k-points): 22 s on 4 vCPUs (AMD EPYC)."]}}